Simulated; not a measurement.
{"formula": "Sc6AuIn3", "space_group": "P2_1/m", "property": "relaxed structure and formation energy", "method": {"name": "r²SCAN", "program": "our DFT code", "known_error": "On alloys and other crystals with few anions or none in our tests, it missed measured formation enthalpies by 0.05 eV per atom and volumes by 1.5% on average. Its competing phases and elements may have used any of our builds. Put on one zero, their energies agreed within 0.13 meV per atom in nine of ten, but about one magnetic run in fifty ended in another state."}, "notes": ["DFT took every step of the relaxation. No distortion of lower symmetry was looked for, except any that an order of spins or orbitals brings, so the crystal may be unstable against one.", "The values with spin–orbit coupling rest on a further run, with no atom moved and the spins started along c. All the others leave it out. In our tests on six compounds, our DFT code and VASP differed by 0.01 eV per atom on average in the coupling's effect on the formation energy.", "The hull is built from a list of measured and predicted phases of these elements, in the same method. Most of those were relaxed by a learned potential and then loosely by DFT, which in a few left the potential's cell as it was.", "In our tests the cohesive energies of 22 transition metals missed by 0.4 eV per atom on average, and a compound carries its elements' errors in proportion.", "The states at the Fermi level are averaged over about 0.1 eV.", "A label such as Sc1 counts that element's sites, in the structure's order.", "The formation energy is relative to hcp Sc (ferromagnetic in r²SCAN, unlike the real metal; the moments lower that metal by about 40 meV per Sc atom), fcc Au and tetragonal In.", "Our list of phases has no other structure of this formula, so none was compared.", "r²SCAN can give a metal moments that are too large, or that the real one lacks, and can choose the wrong order."], "structure": {"cell": {"a": 8.567, "b": 4.96, "c": 10.981, "beta": 107.14}, "sites": [["Sc", "2e", 0.0389, 0.25, 0.4162], ["Sc", "2e", 0.2852, 0.25, 0.0063], ["Sc", "2e", 0.3604, 0.25, 0.3234], ["Sc", "2e", 0.4017, 0.25, 0.6137], ["Sc", "2e", 0.6529, 0.25, 0.1926], ["Sc", "2e", 0.8292, 0.25, 0.8318], ["Au", "2e", 0.5308, 0.25, 0.8665], ["In", "2e", 0.1236, 0.25, 0.7196], ["In", "2e", 0.7256, 0.25, 0.5322], ["In", "2e", 0.9752, 0.25, 0.1183]], "relaxed_in": "r²SCAN", "before_relaxation": {"source": "a calculated one from the Alexandria database", "space_group": "P2_1/m", "cell": {"a": 8.61, "b": 4.978, "c": 11.001, "beta": 107.4}, "sites": [["Sc", "2e", 0.0412, 0.25, 0.4178], ["Sc", "2e", 0.2817, 0.25, 0.0062], ["Sc", "2e", 0.358, 0.25, 0.3222], ["Sc", "2e", 0.404, 0.25, 0.6161], ["Sc", "2e", 0.653, 0.25, 0.1949], ["Sc", "2e", 0.829, 0.25, 0.8326], ["Au", "2e", 0.5316, 0.25, 0.871], ["In", "2e", 0.1219, 0.25, 0.7177], ["In", "2e", 0.7242, 0.25, 0.5306], ["In", "2e", 0.9753, 0.25, 0.1198]]}}, "values": {"formation_energy_eV_per_atom": -0.517, "energy_above_hull_meV_per_atom": 63, "cohesive_energy_eV_per_atom": 4.0, "band_gap_eV": 0.0, "states_at_fermi_level_per_eV_per_atom": 0.55, "unenhanced_sommerfeld_coefficient_mJ_per_K2_per_mol_of_atoms": 1.29, "density_g_per_cm3": 6.04, "volume_Å3_per_atom": 22.3, "magnetic_order": "antiferromagnetic", "kind_of_order_is_decided_in_this_method": true, "net_moment_μB_per_formula_unit": 0.0, "formation_energy_with_spin_orbit_eV_per_atom": -0.53, "band_gap_with_spin_orbit_eV": 0.0, "states_at_fermi_level_with_spin_orbit_per_eV_per_atom": 0.55, "dimensions_of_bonding": 3, "is_polar": false, "nearest_neighbours_Å": {"Sc–Au": 2.67, "Sc–In": 2.94, "Sc–Sc": 3.1}, "neighbours": {"Sc1": "7 In at 3.01 to 3.29 Å and 5 Sc at 3.21 to 3.49 Å [anticuboctahedron]", "Sc2": "3 Au (1 at 2.95 and 2 at 3.05 Å), 4 In (1 at 3.04, 1 at 3.24 and 2 at 3.35 Å) and 6 Sc at 3.21 to 3.45 Å", "Sc3": "8 Sc at 3.10 to 3.35 Å, 4 In (2 at 3.15, 1 at 3.29 and 1 at 3.40 Å) and 2 Au at 3.54 Å", "Sc4": "1 Au at 2.67 Å, 4 In (1 at 2.94, 2 at 2.98 and 1 at 3.16 Å) and 6 Sc at 3.10 to 3.39 Å", "Sc5": "3 Au (2 at 2.91 and 1 at 3.42 Å), 4 In (1 at 3.10, 2 at 3.11 and 1 at 3.60 Å) and 7 Sc at 3.21 to 3.49 Å", "Sc6": "1 Au at 2.69 Å, 5 In at 2.95 to 3.14 Å and 4 Sc (2 at 3.17 and 2 at 3.36 Å)", "Au": "10 Sc (7 at 2.67 to 3.05 and 3 at 3.42 to 3.54 Å) and 1 In at 3.38 Å", "In1": "8 Sc at 2.94 to 3.19 Å, 3 In (2 at 3.31 and 1 at 3.42 Å) and 1 Au at 3.38 Å [distorted anticuboctahedron]", "In2": "11 Sc at 2.98 to 3.60 Å and 1 In at 3.42 Å [anticuboctahedron]", "In3": "9 Sc at 2.95 to 3.40 Å and 2 In at 3.31 Å"}, "shortest_distances_of_other_pairs_Å": {"Au–Au": 3.99}, "lowest_mixture_of_other_formulas": [{"formula": "ScIn", "space_group": "P4/mmm", "share_of_atoms": 0.4, "formation_energy_eV_per_atom": -0.556, "structure_is_from": "the Materials Project"}, {"formula": "Sc2Au", "space_group": "Pnma", "share_of_atoms": 0.3, "formation_energy_eV_per_atom": -0.715, "structure_is_from": "the Materials Project"}, {"formula": "Sc2In", "space_group": "P6_3/mmc", "share_of_atoms": 0.3, "formation_energy_eV_per_atom": -0.477, "structure_is_from": "the Materials Project"}], "energy_above_that_mixture_meV_per_atom": 63}, "run_times": {"relaxation_and_ground_state": ["The learned potential PET-MAD, first guess at the structure, which DFT may not use (20 atoms): 16 s on 4 vCPUs (AMD EPYC).", "Our DFT code, r²SCAN single point, 2 runs (20 atoms, 24 k-points, spin-polarised): 54 to 57 s each on 4 vCPUs (Intel Xeon).", "Our DFT code, r²SCAN single point, 42 runs: from 5 s (20 atoms, 72 k-points, light settings) to 3.4 min (40 atoms, 36 k-points, spin-polarised, light settings) on 16 vCPUs, summing to 35 min.", "Our DFT code, r²SCAN relaxation, 3 runs (20 atoms, spin-polarised): from 21 s (36 k-points, 5 steps) to 60 s (96 k-points, 4 steps) on 16 vCPUs, summing to 2.3 min.", "Our DFT code, r²SCAN single point, 13 runs (spin-polarised, light settings): from 1.8 min (40 atoms, 40 k-points) to 15 min (40 atoms, 36 k-points) on 16 vCPUs, summing to 70 min.", "Our DFT code, r²SCAN single point with band energies (40 atoms, 100 k-points, bands at 96 k-points, spin-polarised): 5.1 min on 16 vCPUs (Intel Xeon).", "Our DFT code, r²SCAN single point with density of states (40 atoms, 24 k-points, 192-point k-mesh for the density of states, spin-polarised): 39 s on 16 vCPUs (AMD EPYC).", "Our DFT code, r²SCAN+SOC single point with density of states (40 atoms, 24 k-points, 192-point k-mesh for the density of states): 3.3 min on 16 vCPUs (AMD EPYC).", "Together these used 31 vCPU-hours."]}}